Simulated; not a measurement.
{"formula": "Sc3ZnAl", "space_group": "Cmcm", "property": "electric field gradients and quadrupole couplings", "method": {"name": "r²SCAN", "program": "dft", "known_error": "In our tests on 74 crystals, none a known magnet or with a U, 83 quadrupole couplings lay typically 10% from the measured ones, but small ones can be far off, and in four salts with nearly degenerate d orbitals Fe's Mössbauer splittings were mostly 1.6 to 3 times too large."}, "notes": ["The gradients are for atoms at rest. Vzz is the tensor's principal value of largest size. A coupling is the size of eQVzz/h, for the isotope's tabulated quadrupole moment Q (Stone, IAEA, INDC(NDS)-0833, 2021). A site's number counts its element's sites in the structure's order.", "The gradients are those of the magnetic state, whose order, uneven filling of the orbitals or slight distortion can give a site a gradient or an asymmetry that the structure's symmetry forbids. Where it makes a site's atoms differ, the largest is given. An NQR line leaves out the hyperfine field of that order, which would split it.", "The remaining notes are on the crystal's structure and ground state.", "r²SCAN can give a metal moments that are too large, or that the real one lacks, and can choose the wrong order."], "caution": "Some of these results are doubtful; see the notes after them.", "values": {"sites": {"Sc1": {"Vzz_1e21_V_per_m2": 0.44, "asymmetry": 0.34, "isotope": "45Sc", "quadrupole_coupling_size_MHz": 2.36, "highest_NQR_line_MHz": 0.499}, "Sc2": {"Vzz_1e21_V_per_m2": 0.02}, "Sc3": {"Vzz_1e21_V_per_m2": 0.29, "asymmetry": 0.46, "isotope": "45Sc", "quadrupole_coupling_size_MHz": 1.56, "highest_NQR_line_MHz": 0.328}, "Zn": {"Vzz_1e21_V_per_m2": -0.95, "asymmetry": 0.05, "isotope": "67Zn", "quadrupole_coupling_size_MHz": 2.79, "highest_NQR_line_MHz": 0.836}, "Al": {"Vzz_1e21_V_per_m2": -0.1, "asymmetry": 0.61, "Vzz_axis": "along b", "isotope": "27Al", "quadrupole_coupling_size_MHz": 0.349, "highest_NQR_line_MHz": 0.098}}}, "structure": {"cell": {"a": 4.777, "b": 17.759, "c": 4.776}, "sites": [["Sc", "4c", 0, 0.0597, 0.25], ["Sc", "4c", 0, 0.2496, 0.25], ["Sc", "4c", 0, 0.4386, 0.25], ["Zn", "4c", 0, 0.6543, 0.25], ["Al", "4c", 0, 0.8452, 0.25]], "relaxed_in": "r²SCAN", "starting_structure": "a calculated one from the Alexandria database"}, "ground_state": {"method": "r²SCAN", "program": "dft", "energy_above_hull_meV_per_atom": 41, "magnetic_order": "ferromagnetic"}, "notes_on_the_results": {"notes": ["By Löwdin's projections, Al's p orbital along the axis of Vzz holds 1.01 electrons, and the two across it 1.02 each on average. These counts move charge from anions to cations, so they compare only between sites with like neighbours, and to about 0.03 electron. In our tests an imbalance of under 0.2 electron followed the gradient poorly.", "At Sc1, Sc2, Sc3 and Zn, a coarser mesh of k-points may change the gradient by up to a quarter, or by 0.04 × 10²¹ V/m² where it is small.", "At Sc2 the asymmetry comes out as 0.13, and 45Sc's coupling and highest NQR line as 0.098 and 0.021 MHz. Only Vzz is given as a value, and it shows only that the gradient is near zero, since in a metal so small a one may be mostly the k-mesh's noise."]}, "run_times": {"this_property": ["r²SCAN single point with electric field gradients, 2 runs (10 atoms, spin-polarised): 35 s (1,080 k-points) and 94 s (1,944 k-points) on 16 vCPUs (AMD EPYC).", "r²SCAN single point (10 atoms, 448 k-points, spin-polarised): 32 s on 16 vCPUs (AMD EPYC).", "Together these used 43 vCPU-minutes."]}}